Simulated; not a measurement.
{"step": "ZrCl2* + H* → ZrCl* + HCl*", "face": "ZrSi₂(021)", "about": "Part of a network of reactions for the thermal atomic layer deposition of ZrSi2 on itself. The slab was cut from the crystal at rev-vdW-DF2's lattice (a = 3.698, b = 14.789, c = 3.674 Å), and is 8.9 Å thick, with its lowest 56% of atoms held and Si outermost. In rev-vdW-DF2 it had the lowest surface energy, by only 2.8%, of 36 endings of 9 low-index faces that aren't polar, each in its smallest cell, at chemical potentials midway between those of the film's equilibria with its two neighbouring solids. In rev-vdW-DF2's tests of this slab with Cl, CO and an adatom, a finer k-mesh than the energies' moved an energy of adsorption by up to 0.02 eV (1.3%), a wider cell (where the site was the same) by 0.03 eV (2.3%), and more held layers by 0.10 eV (7.1%), where the percentages are of those energies' mean size. By rev-vdW-DF2's static energies this ending would take up more Si even at the film's Si-poor limit, so a lone fragment here binds to a face that would probably be partly covered.", "method": "Plane-wave PAW DFT in our DFT code. rev-vdW-DF2 made the structures and vibrations, from starts that learned potentials proposed, and r²SCAN+rVV10, optB88-vdW and RPBE are single points on those structures. optB88-vdW is close kin to rev-vdW-DF2, so their agreement shows little, and RPBE has no dispersion, so it binds large fragments too weakly. A star marks what is adsorbed. Each fragment is alone in its cell on a clean face, where a film that grows is crowded and rough. Energies are electronic, with no zero-point energy unless they say so. The slab is Zr18Si36, with its lowest 30 atoms held, in a cell of 0.92 nm² by 25 Å, with a dipole correction. Its k-mesh is 2×2 shifted for structures and 3×3 for energies, which are extrapolated from a Gaussian smearing of 0.2 eV. Each energy had a search for lower electronic states. rev-vdW-DF2's also tested for a magnet, and the other methods have spin only where it found one. Wavenumbers are with the slab held still, so by the reduced mass the stretch of a bond to one of its atoms is too low, by up to about half where that atom is much the lighter. Reactants and products are each at their lowest found, and apart, from runs that aren't among those timed here. Atoms count as bonded within 1.22 times the sum of their covalent radii plus 0.1 Å, and hollows of different stacking aren't told apart.", "search": "The learned potential PET-MAD began 36 scans and 80 guesses with the bonds half made, and refined the lowest, which it also tried at 24 other places. Another learned potential climbed from 32 copies of the lowest tops. DFT tried 3 of the lowest paths, and a lower one may exist. Moves between sites and conformers are taken to be faster than the step. One calculator jumped between all these structures, which is the likely cause of any warning on its trajectory's energy.", "known_errors": ["Against 15 barriers of small molecules on Ru, Rh, Ir and NiAl, derived from measurements (three are those of functionals that match molecular beams, one of them RPBE), the mean absolute error was 0.41 eV (46% of the mean size) in rev-vdW-DF2, 0.50 (55%) in r²SCAN+rVV10, 0.35 (39%) in optB88-vdW and 0.16 (18%) in RPBE. On average rev-vdW-DF2 put the 7 from the gas 0.56 eV (77%) too low, the 5 splittings on the surface 0.29 eV (31%) too low and the 3 recombinations 0.28 eV (22%) too high. In rev-vdW-DF2, 29 differences between them of over 0.2 eV (0.87 on average) were 58% off, and 86% had the right sign. So rev-vdW-DF2 missed our pass mark (0.2 eV and 25%, with differences under 50% off and 85% right in sign). RPBE met it. Trends between faces are barely tested. No measured case had a halogen, a precursor or a large ligand, or was on Mo or a silicide.", "In all 26 whole reactions that were checked against tabulated enthalpies (of metal halides, carbonyls and RuO₄), all four methods put the way from the gaseous precursor to the film too far uphill, by a mean 1.6 to 1.9 eV a molecule (47% to 57% of the mean size). Their spread doesn't show this error, and how it's shared among the steps is unknown.", "A random 162 steps were searched again on PET-MAD alone, about three times as hard and from another seed. In rev-vdW-DF2 its top was over 0.1 eV lower (about 14% of a typical barrier) in 24, and that much higher in 11. Only 10 of the lower ones were converged saddles that lead to the products, and those were at most 0.5 eV lower.", "As a test of the program alone, VASP made r²SCAN+rVV10 single points on the same structures for 1099 steps of smaller fragments without spin. Its barriers differed from our DFT code's by a mean 0.004 eV (0.6% of their mean size), and by at most 0.03."], "outcome": "The top is a saddle that was converged on DFT's forces, with a negative curvature along its mode. DFT relaxations from its two sides gave the structures before and after it. Those could stop at 0.05 eV/Å, so either may be a shelf and no true minimum.", "top_above_the_reactants_eV": {"rev-vdW-DF2": 2.05, "r²SCAN+rVV10": 2.19, "optB88-vdW": 2.05, "RPBE": 1.78, "range": "0.41 eV, 20% of their mean size (0.14 eV without RPBE)"}, "reaction_energy_eV": {"rev-vdW-DF2": 2.06, "r²SCAN+rVV10": 2.22, "optB88-vdW": 2.07, "RPBE": 1.85, "range": "0.37 eV, 18% of their mean size (0.16 eV without RPBE)", "signs": "agree"}, "rates": {"about": "By transition-state theory, at kT/h over the highest in free energy of the top and the two sides, with no tunnelling, diffusion or count of equivalent paths. Where two fragments meet, a constant is per site, and is to be multiplied by both coverages. The adsorbate's atoms vibrate harmonically on a rigid slab, with imaginary modes and those under 50 cm⁻¹ raised to that, which understates the entropy of what is loosely bound.", "°C": [200, 300, 400], "forward": {"rev-vdW-DF2_zero_point_change_to_the_top_eV": -0.01, "rev-vdW-DF2_prefactor_over_the_top_at_300_°C_per_s": "3.1e+13", "log10_rate_constant_per_s": {"rev-vdW-DF2": [-8.4, -4.5, -1.8], "r²SCAN+rVV10": [-9.9, -5.7, -2.8], "optB88-vdW": [-8.3, -4.5, -1.7], "RPBE": [-5.9, -2.3, 0.2], "range": [4.0, 3.4, 3.0], "range_without_RPBE": [1.6, 1.2, 1.1]}}, "backward": {"rev-vdW-DF2_zero_point_change_to_the_top_eV": -0.01, "rev-vdW-DF2_prefactor_over_the_top_at_300_°C_per_s": "3.1e+12", "log10_rate_constant_per_s": {"rev-vdW-DF2": [12.7, 12.7, 12.6], "r²SCAN+rVV10": [12.9, 12.8, 12.8], "optB88-vdW": [12.9, 12.8, 12.8], "RPBE": [13.0, 13.1, 13.1], "range": [0.3, 0.4, 0.5], "range_without_RPBE": [0.2, 0.1, 0.2]}}}, "in_rev-vdW-DF2": {"apart": {"ZrCl2*": "Zr to 3 Si and 3 Zr; Cl to 1 Zr", "H*": "H to 1 Si and 1 Zr", "ZrCl*": "Zr to 4 Si and 2 Zr", "HCl*": "Cl to 1 Zr"}, "along_the_path": {"before": {"eV_against_the_top_on_the_structures_mesh": -1.52, "parting_Zr1–Cl2_Å": 2.45, "forming_Cl2–H4_Å": 2.77, "bonded": "Zr to 3 Si and 3 Zr; Cl to 1 Zr; H to 1 Si and 1 Zr"}, "top": {"eV_against_the_top_on_the_structures_mesh": 0.0, "parting_Zr1–Cl2_Å": 3.5, "forming_Cl2–H4_Å": 1.31, "bonded": "Zr to 4 Si and 2 Zr"}, "after": {"eV_against_the_top_on_the_structures_mesh": -0.02, "parting_Zr1–Cl2_Å": 4.29, "forming_Cl2–H4_Å": 1.32, "bonded": "Zr to 4 Si and 2 Zr"}}, "at_the_top": {"bonds_to_the_slab_Å": {"Zr1–Si(s)": [2.64, 2.67, 2.88, 3.15], "Zr1–Zr(s)": [3.12, 3.14]}, "own_bonds_Å": {"Zr1–Cl3": 2.37, "Cl2–H4": 1.31}, "bader_charge_e": 0.77, "bader_charges_e": {"Zr1": 1.44, "Cl2": -0.32, "Cl3": -0.62, "H4": 0.27}, "work_function_eV": {"clean": 4.95, "with_it": 5.37}, "d_band_centre_of_the_bonded_atoms_when_clean_eV": 1.31, "largest_move_of_a_slab_atom_Å": 0.16, "wavenumbers_cm-1": "25i 33 40 61 76 124 131 164 275 364 387 2566", "structure_Å": "Zr1 0.00 0.00 0.84; Cl2 -1.96 -2.29 2.62; Cl3 -0.19 0.79 3.07; H4 -2.18 -3.25 1.77; Si(s) 0.43 -0.29 -1.99; Zr(s) -2.27 -0.82 -1.16; Zr(s) -0.10 2.40 -1.15; Si(s) 2.18 0.85 -0.38; Si(s) 0.05 -2.35 -0.42; Si(s) -2.54 1.69 0.04"}}, "notes": ["In RPBE the top lies below the reactants or the products, so the barrier is only the rise to the higher of those."], "run_times": ["a search for a fragment's poses with the learned potential PET-MAD (57 atoms): 283 s on 16 vCPUs (Intel Xeon).", "a search for a step's saddles with the learned potential PET-MAD (58 atoms): 2,885 s on 16 vCPUs (AMD EPYC).", "rev-vdW-DF2 search for a saddle and its ends in our DFT code, with the learned potential PET-MAD choosing the steps, 2 runs (58 atoms): 103 to 857 s each on 16 vCPUs (AMD EPYC).", "rev-vdW-DF2 relaxation of a slab in our DFT code (54 atoms): 18 s on 16 vCPUs (AMD EPYC).", "rev-vdW-DF2 single point on a slab in our DFT code, with a search for lower electronic states, 3 runs (54 to 58 atoms): 11 to 450 s each on 16 vCPUs (AMD EPYC, Intel Xeon).", "r²SCAN+rVV10 single point on a slab in our DFT code, with a search for lower electronic states, 2 runs (54 to 58 atoms): 90 to 105 s each on 16 vCPUs (Intel Xeon).", "optB88-vdW single point on a slab in our DFT code, with a search for lower electronic states, 2 runs (54 to 58 atoms): 50 to 55 s each on 16 vCPUs (Intel Xeon).", "RPBE single point on a slab in our DFT code, with a search for lower electronic states, 2 runs (54 to 58 atoms): 16 to 102 s each on 16 vCPUs (AMD EPYC, Intel Xeon).", "searches for saddles and their ends with a learned potential, and not DFT (58 atoms): 46 s on one shared H100.", "rev-vdW-DF2 force constants of an adsorbate by finite differences in our DFT code (58 atoms): 160 s on 16 vCPUs (AMD EPYC)."]}